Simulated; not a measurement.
{"formula": "Mg3Sb2", "space_group": "P-3m1", "property": "Seebeck coefficient against doping and temperature", "of": {"carriers": "electrons"}, "method": {"name": "Boltzmann equation at a constant relaxation time, on r²SCAN's bands with spin–orbit coupling and without rVV10", "program": "The DFT code and BoltzTraP2 26.3.1", "known_error": "In our tests on 18 doped crystals with gaps under 1 eV in r²SCAN, it missed 76 measured coefficients by 24 μV/K in the median, and nine in ten by under 100."}, "notes": ["BoltzTraP2 interpolated the bands from 388 k-points that symmetry leaves distinct, and misses further points near the edges by about 1 meV.", "Each mass is that of one parabolic band with as many electrons and the same conductivity or Seebeck coefficient. Those are of the electrons alone, and count the undoped crystal's own among them.", "The values without an axis are for grains of all orientations side by side.", "While one sign of carrier conducts, the coefficient depends on how the relaxation time changes with energy, and not on its length. The second set of values has scattering in proportion to the density of states, which in doped crystals missed measurements by more, nearly always falling short, and sometimes had the wrong sign.", "The highest power factor is sought among the dopings of 10¹⁷ to 10²¹ per cm³ that give the coefficient the carriers' own sign, and leave the Fermi level within 0.5 eV of the gap.", "Doping only moves the Fermi level in the static crystal's bands, which is crude at 10²¹ per cm³. Phonon drag and polarons are left out, and whether the crystal can be so doped or so heated isn't calculated.", "The remaining notes are on the crystal's structure and ground state.", "A real form can lie above another if it is made at high pressure or temperature. DFT can also misrank two forms, as r²SCAN puts rutile above anatase, and hcp Co above bcc.", "Without spin–orbit coupling, a narrow gap in r²SCAN+rVV10 of a compound of Sb, Te, Hg or Tl can be too wide as well as too narrow.", "With spin–orbit coupling a gap in r²SCAN+rVV10 is usually too narrow, so it needn't be nearer the real one than the gap without."], "caution": "Some of these results are doubtful; see the notes after them.", "structure": {"cell": {"a": 4.554, "c": 7.216}, "sites": [["Mg", "1a", 0, 0, 0], ["Mg", "2d", "1/3", "2/3", 0.3666], ["Sb", "2d", "1/3", "2/3", 0.7721]], "relaxed_in": "r²SCAN+rVV10", "starting_structure": "a measured one from the Crystallography Open Database"}, "values": {"net_doping_per_cm3": [1e+18, 1e+19, 1e+20, 1e+21], "seebeck_coefficient_microvolt_per_K": {"300 K": [-497, -302, -128, -41], "600 K": [-488, -397, -210, -74], "900 K": [-210, -382, -263, -101]}, "seebeck_coefficient_with_scattering_by_density_of_states_microvolt_per_K": {"300 K": [-425, -238, -86, -24], "600 K": [-272, -327, -149, -42], "900 K": [51, -216, -196, -61]}, "seebeck_coefficient_by_axis_microvolt_per_K": {"a": {"300 K": [-502, -306, -132, -45], "600 K": [-553, -406, -219, -81], "900 K": [-361, -426, -274, -108]}, "c": {"300 K": [-490, -295, -121, -28], "600 K": [-383, -380, -194, -56], "900 K": [-25, -298, -240, -82]}}, "conductivity_over_relaxation_time_1e18_per_ohm_m_s": {"300 K": [0.11, 1.1, 11, 92], "600 K": [0.13, 1.1, 11, 89], "900 K": [0.65, 1.2, 9.9, 85]}, "conductivity_over_relaxation_time_by_axis_1e18_per_ohm_m_s": {"a": {"300 K": [0.1, 1.1, 11, 100], "600 K": [0.12, 1.1, 10, 99], "900 K": [0.53, 1.2, 10, 95]}, "c": {"300 K": [0.13, 1.3, 12, 72], "600 K": [0.15, 1.1, 11, 69], "900 K": [0.87, 1.3, 9.3, 65]}}, "undoped_seebeck_coefficient_microvolt_per_K": {"300 K": -132, "600 K": -160, "900 K": -163}, "undoped_seebeck_coefficient_with_scattering_by_density_of_states_microvolt_per_K": {"300 K": 393, "600 K": 170, "900 K": 88}, "undoped_seebeck_coefficient_by_axis_microvolt_per_K": {"a": {"300 K": -610, "600 K": -412, "900 K": -330}, "c": {"300 K": 228, "600 K": 73, "900 K": 24}}, "undoped_conductivity_over_relaxation_time_1e18_per_ohm_m_s": {"300 K": 0.00024, "600 K": 0.072, "900 K": 0.62}, "undoped_conductivity_over_relaxation_time_by_axis_1e18_per_ohm_m_s": {"a": {"300 K": 0.00015, "600 K": 0.052, "900 K": 0.49}, "c": {"300 K": 0.00041, "600 K": 0.11, "900 K": 0.88}}, "undoped_carriers_of_each_sign_per_cm3": {"300 K": 1100000000000000.0, "600 K": 3.9e+17, "900 K": 3.8e+18}, "fermi_level_above_the_conduction_band_bottom_eV": {"300 K": [-0.07, -0.01, 0.08, 0.29], "600 K": [-0.21, -0.09, 0.04, 0.29], "900 K": [-0.27, -0.19, -0.01, 0.27]}, "conductivity_mass_in_electron_masses": {"300 K": [0.25, 0.25, 0.25, 0.31], "600 K": [0.26, 0.26, 0.27, 0.32], "900 K": [0.28, 0.28, 0.28, 0.33]}, "seebeck_mass_in_electron_masses": {"300 K": [1.0, 1.0, 1.1, 1.4], "600 K": [1.1, 1.1, 1.1, 1.3], "900 K": [1.2, 1.2, 1.2, 1.2]}, "highest_power_factor_over_relaxation_time_1e10_W_per_m_K2_s": {"300 K": 18, "600 K": 57, "900 K": 97}, "doping_at_that_power_factor_per_cm3": {"300 K": 1e+20, "600 K": 4e+20, "900 K": 5e+20}, "seebeck_coefficient_at_that_power_factor_microvolt_per_K": {"300 K": -126, "600 K": -116, "900 K": -145}, "gap_of_these_bands_eV": 0.48}, "ground_state": {"method": "r²SCAN+rVV10", "program": "dft", "energy_above_hull_meV_per_atom": 7, "magnetic_order": "none"}, "notes_on_the_results": {"notes": ["The undoped crystal's own electrons and holes change the coefficient by 10 μV/K or more up to 10¹⁸ per cm³ at 600 K and up to 10¹⁹ at 900 K, and the second set's often at heavier doping and lower temperature too. Those values hang on the gap, and on giving electrons and holes the same relaxation time. r²SCAN usually makes a gap too narrow. HSE06 gives these bands a gap of 0.48 eV.", "The bands have a gap of 0.48 eV, against a gap of 0.59 eV without spin–orbit coupling.", "Within 0.3 eV of their bottom, the conduction bands have minima at K (2 valleys) and at a point near k = (0.43, 0, 0.33) (6 valleys, 0.02 eV higher). Here k is in the reciprocal axes of the conventional cell. Valleys with a barrier of under 15 meV between them count as one.", "The undoped values hang on the gap, and the coefficient above all on the assumption that electrons and holes have the same relaxation time. At 300, 600 and 900 K the two sets disagree even in its sign, so the bands alone don't settle it. At 300 K they hold only for a perfect crystal, since a real one's defects can outnumber so few carriers.", "The remaining notes are on the crystal's structure and ground state.", "The crystal lies 7 meV per atom above another structure of this formula, one from the Materials Project in space group Ia-3."]}, "run_times": {"this_property": ["r²SCAN single point, 2 runs (5 atoms): 3 s (100 k-points) and 4 s (320 k-points) on 4 vCPUs (AMD EPYC).", "r²SCAN single point with band energies, 3 runs (5 atoms, 240 k-points): from 4 s (bands at 12 k-points) to 7 s (bands at 118 k-points) on 4 vCPUs (AMD EPYC), summing to 17 s.", "r²SCAN+SOC single point with band energies, 3 runs (5 atoms, 196 k-points): from 8 s (bands at 40 k-points) to 17 s (bands at 222 k-points) on 16 vCPUs (AMD EPYC), summing to 38 s.", "r²SCAN+SOC single point with band energies (5 atoms, 196 k-points, bands at 21 k-points): 9 s on 4 vCPUs (AMD EPYC).", "BoltzTraP2, band interpolation and Boltzmann transport (5 atoms, 6 bands, 388 irreducible k-points): 22 s on 4 vCPUs (Intel Xeon).", "BoltzTraP2, band interpolation and search for valleys (5 atoms, 6 bands, 388 irreducible k-points): 19 s on 4 vCPUs (Intel Xeon).", "Together these used 15 vCPU-minutes."]}}